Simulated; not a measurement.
{"material": "amorphous SiO₂/largely crystalline HfO₂ with an oxide layer of Te, at 10.9×10¹⁴ cations/cm²", "family": "thinner and thicker dipole layers between amorphous silica and largely crystalline hafnia", "design": {"dopant": "Te", "codopant": null, "share": 50, "cations": 12}, "added_cations_1e14_per_cm2": {"Te": 10.88}, "method": "Learned potentials made this structure. NEP89 quenched the two films, and PET-MAD relaxed them, and then, with every mass set to 25 u, melted the middle of the stack at 5000 K, held it at 3200 K for 4.5 ps, cooled it to 1400 K in 9 ps and then to 100 K, and relaxed it. r²SCAN at 500 eV (PAW, Γ point, dipole correction) then relaxed it for up to 12 steps, towards 0.12 eV/Å. Atoms tagged 0 stayed where the potentials put them, and those tagged 2 moved as one body. The undoped stacks' and crystalline oxides' values were calculated beforehand in the DFT code, with the same PAW files. A threshold shift is the vacuum step of a blank, which is the same stack with a layer of HfO₂, less this stack's. The blank's layer has as many cations as this one. What HSE06 adds to the blank is taken from a blank with eight. No cell was tested for whether bonds still join the silica to the hafnia.", "check_against_measurements": "At this dose the method failed its check. With La, Al and Y, mean shifts from the blank were 0.37 V off, where predicting no shift gives 0.29, though the three came out in the measured order. From the stack with no layer, which wasn't the check's zero, they were 0.20 V off. The measured values were interpolated or scaled from other doses, and the other elements and quantities are unchecked at this one. No measured shift was compared for Te.", "limits": "There is no silicon channel, gate metal or fixed charge, and the layer was put at the interface by hand. The potentials have no explicit long-range electrostatics. PET-MAD's energies favour large dipoles more than r²SCAN's do, so it probably exaggerates differences between layers. The slab's free faces can set its gap. The melt's height is fixed by an assumed volume for each oxide, which the added thickness mostly repeats.", "note": "This is one small glass. Its step scatters from glass to glass by 0.6 to 1.2 V, depending on the layer, so only the mean of many is a prediction. A state's shares are as the DFT code divides it among the atoms, and another division would give other shares.", "zero_of_the_shifts": "The blank only adds HfO₂ to HfO₂, which should shift nothing, yet its vacuum step lies 0.41 ± 0.05 V from that of the stack with no layer, for an unknown cause. So the zero of these shifts is unsure by about that much, and those from the blank were mostly more negative than the measured ones.", "threshold_shift_of_all_cells_V": {"mean": -0.941, "standard_error": 0.08, "cells": 128, "mean_from_the_stack_with_no_layer": -0.531}, "r2SCAN": {"vacuum_step_hafnia_less_silica_eV": 0.2, "slab_gap_eV": 3.208, "highest_filled_state_shares": {"O": 0.93, "Si": 0.0, "Hf": 0.06, "Te": 0.0}, "lowest_empty_state_shares": {"O": 0.44, "Si": 0.02, "Hf": 0.0, "Te": 0.53}, "threshold_shift_V": -0.761, "largest_force_left_eV_per_angstrom": 0.463, "dopants": {"Te": {"effective_coordination_number": 3.61, "oxygen_bond_angstrom": 1.96, "share_of_its_oxygens_on_Si": 0.38, "share_of_its_oxygens_on_Hf": 0.32}}, "Si_O_Si_bridges": 40, "oxygens_on_one_Si": 17, "O_O_bonds": 0}, "structure_from_the_learned_potentials": {"cell_angstrom": [10.5, 10.5, 32.0], "elements": "O O Si Si Si O O O Si O O Si O O Si O Si O Si Si O O O O O Si O Si O O O O Si O Si Si O O Si O O O O Si O O O O O O Si O O Si O O O O O O Si O Si O Si Si O O O Si Si O O O O O O O Hf O O Hf O Hf O Hf Hf O Hf O Hf Hf O O Hf O O O Hf O O O O O O Hf O O Hf O O Hf O O Hf O Hf O Hf O Hf Hf Hf O Hf O Hf O O O Hf O O O O O O O O O Hf O O Hf O Te O O O O O O O Te O O O Te Te O Te Te Te O O O Te Te O O Te O Te O O O O O Te O", "tags": "111000111001100110111010000111100000001000100111101011110011111010111000221111211121221112211211222122211221112111112111122122111212121122111112111111111111111111111111111111111111", "positions_angstrom": [[5.526, 8.452, 10.129], [9.645, 0.524, 10.847], [0.918, 6.379, 11.383], [5.177, 0.056, 6.956], [10.236, 8.836, 7.342], [8.065, 0.122, 8.655], [3.986, 1.978, 10.065], [3.358, 2.228, 14.422], [5.449, 1.995, 10.935], [1.141, 4.42, 7.736], [4.697, 5.555, 5.775], [0.377, 10.171, 19.928], [9.733, 3.07, 10.396], [2.021, 5.082, 5.371], [1.091, 3.98, 6.169], [1.604, 7.604, 12.266], [6.379, 3.568, 13.227], [6.965, 6.523, 6.919], [9.058, 9.998, 9.777], [4.723, 4.727, 9.538], [1.36, 6.297, 9.782], [5.476, 10.496, 8.519], [8.159, 6.744, 9.307], [4.266, 1.364, 6.557], [8.49, 2.088, 6.926], [3.159, 6.142, 5.901], [2.283, 10.496, 5.585], [4.93, 9.926, 9.942], [1.174, 4.963, 12.113], [1.495, 1.579, 10.598], [4.779, 6.109, 10.356], [9.384, 10.019, 6.546], [2.674, 8.983, 6.099], [4.204, 9.258, 6.677], [2.622, 1.268, 6.569], [8.585, 3.684, 6.583], [8.774, 4.814, 7.763], [2.877, 6.382, 7.488], [2.715, 1.032, 9.678], [6.706, 0.15, 6.35], [2.934, 7.616, 5.217], [1.292, 8.655, 6.931], [5.366, 9.717, 14.584], [8.154, 0.487, 7.077], [1.854, 2.555, 5.991], [8.387, 8.903, 10.761], [3.164, 4.473, 9.256], [3.283, 10.016, 9.954], [5.532, 3.728, 10.508], [9.471, 7.399, 7.149], [1.462, 8.161, 13.808], [7.084, 4.106, 5.992], [7.116, 6.818, 11.567], [0.003, 1.839, 11.168], [5.509, 0.333, 11.138], [4.943, 7.643, 12.601], [10.009, 3.853, 5.736], [5.543, 4.683, 8.139], [3.59, 0.191, 16.29], [9.797, 6.679, 11.379], [8.445, 7.298, 10.778], [5.573, 4.991, 13.151], [4.025, 9.359, 15.453], [2.164, 1.002, 8.129], [5.556, 7.232, 11.178], [2.068, 5.464, 8.552], [0.3, 9.371, 13.808], [5.498, 2.396, 12.548], [0.845, 7.013, 14.733], [8.352, 6.4, 7.781], [6.032, 5.204, 6.665], [10.206, 9.215, 8.923], [9.349, 3.249, 25.138], [1.843, 10.11, 24.519], [2.273, 1.484, 22.82], [10.336, 8.532, 22.611], [0.605, 0.729, 18.775], [2.673, 8.219, 22.949], [3.286, 8.51, 24.968], [9.888, 6.654, 21.092], [9.764, 4.877, 19.263], [0.507, 6.684, 19.305], [9.927, 8.593, 26.783], [5.907, 3.596, 23.943], [1.874, 1.515, 26.444], [3.054, 1.473, 24.781], [8.121, 1.662, 20.991], [5.025, 5.667, 23.911], [3.461, 5.041, 21.146], [4.103, 3.292, 24.934], [8.66, 1.33, 24.933], [0.632, 10.414, 22.886], [2.25, 3.243, 21.069], [6.784, 4.666, 25.678], [6.039, 10.393, 23.778], [10.187, 8.699, 19.626], [9.74, 6.943, 24.897], [7.186, 7.656, 26.709], [5.911, 6.53, 25.758], [6.255, 2.917, 17.289], [9.854, 10.085, 24.643], [1.478, 3.465, 24.645], [1.954, 8.561, 26.598], [6.769, 2.098, 24.878], [4.511, 6.76, 21.342], [0.6, 6.836, 26.358], [1.697, 6.725, 24.659], [9.825, 3.129, 16.593], [5.979, 7.312, 22.731], [2.352, 5.05, 22.93], [1.866, 4.94, 26.667], [3.88, 1.954, 21.468], [10.305, 1.648, 23.421], [4.662, 8.484, 16.693], [8.692, 8.479, 21.344], [5.113, 9.167, 22.2], [8.693, 5.153, 24.899], [7.681, 4.422, 23.171], [0.869, 3.259, 22.634], [1.828, 5.489, 18.342], [0.953, 6.784, 22.692], [2.997, 5.086, 24.959], [0.486, 3.298, 26.339], [5.995, 1.719, 20.206], [8.356, 8.453, 25.304], [9.869, 1.333, 26.626], [6.1, 3.666, 19.185], [10.22, 5.047, 23.044], [7.464, 6.807, 21.39], [7.353, 10.246, 25.302], [3.481, 8.631, 21.039], [9.89, 5.124, 26.679], [7.59, 1.059, 22.768], [5.37, 8.301, 24.521], [7.401, 6.79, 24.306], [4.798, 1.425, 23.143], [3.915, 6.676, 26.019], [4.281, 10.434, 25.206], [9.761, 3.078, 21.326], [0.065, 7.145, 17.337], [8.718, 4.952, 21.469], [7.574, 8.9, 22.998], [5.117, 8.508, 19.462], [0.661, 10.183, 26.232], [2.834, 6.93, 16.416], [4.763, 6.247, 14.347], [4.274, 4.211, 19.504], [0.131, 2.199, 12.743], [3.073, 5.058, 14.107], [1.638, 9.893, 21.002], [7.104, 1.964, 10.356], [8.21, 9.175, 15.092], [6.659, 7.116, 14.615], [5.744, 10.368, 19.284], [2.609, 8.137, 18.992], [6.908, 3.233, 14.69], [2.837, 8.836, 14.453], [2.334, 3.642, 13.124], [1.199, 5.936, 16.42], [9.101, 1.047, 14.724], [6.986, 4.461, 16.437], [2.58, 1.788, 16.049], [6.838, 8.794, 13.781], [4.059, 0.167, 20.317], [5.259, 5.169, 15.944], [1.053, 0.914, 15.422], [3.979, 7.239, 18.033], [7.896, 3.673, 10.42], [1.921, 6.596, 20.904], [1.114, 3.533, 14.663], [9.985, 9.992, 15.439], [7.374, 3.688, 20.719], [10.251, 3.02, 18.58], [8.626, 2.19, 18.921], [6.788, 5.281, 18.233], [7.782, 3.784, 12.328], [4.764, 3.709, 22.058], [7.388, 10.026, 20.279], [9.754, 2.871, 14.547], [9.767, 0.208, 21.107]]}, "structure_after_r2SCAN": {"cell_angstrom": [10.5, 10.5, 32.0], "elements": "O O Si Si Si O O O Si O O Si O O Si O Si O Si Si O O O O O Si O Si O O O O Si O Si Si O O Si O O O O Si O O O O O O Si O O Si O O O O O O Si O Si O Si Si O O O Si Si O O O O O O O Hf O O Hf O Hf O Hf Hf O Hf O Hf Hf O O Hf O O O Hf O O O O O O Hf O O Hf O O Hf O O Hf O Hf O Hf O Hf Hf Hf O Hf O Hf O O O Hf O O O O O O O O O Hf O O Hf O Te O O O O O O O Te O O O Te Te O Te Te Te O O O Te Te O O Te O Te O O O O O Te O", "tags": "111000111001100110111010000111100000001000100111101011110011111010111000221111211121221112211211222122211221112111112111122122111212121122111112111111111111111111111111111111111111", "positions_angstrom": [[5.485, 8.424, 10.066], [9.628, 0.456, 10.869], [0.757, 6.28, 11.324], [5.177, 0.056, 6.956], [10.236, 8.836, 7.342], [8.065, 0.122, 8.655], [3.972, 1.955, 10.056], [3.149, 2.005, 14.185], [5.425, 1.968, 10.942], [1.141, 4.42, 7.736], [4.697, 5.555, 5.775], [-0.452, 9.8, 19.768], [9.677, 2.995, 10.398], [2.021, 5.082, 5.371], [1.091, 3.98, 6.169], [1.375, 7.508, 12.224], [6.287, 3.552, 13.246], [6.965, 6.523, 6.919], [9.036, 9.964, 9.775], [4.714, 4.716, 9.538], [1.306, 6.268, 9.754], [5.476, 10.496, 8.519], [8.01, 6.747, 9.276], [4.266, 1.364, 6.557], [8.49, 2.088, 6.926], [3.159, 6.142, 5.901], [2.283, 10.496, 5.585], [4.914, 9.909, 9.928], [0.923, 4.833, 12.004], [1.453, 1.542, 10.526], [4.723, 6.088, 10.371], [9.384, 10.019, 6.546], [2.674, 8.983, 6.099], [4.204, 9.258, 6.677], [2.622, 1.268, 6.569], [8.585, 3.684, 6.583], [8.774, 4.814, 7.763], [2.877, 6.382, 7.488], [2.708, 1.009, 9.67], [6.706, 0.15, 6.35], [2.934, 7.616, 5.217], [1.292, 8.655, 6.931], [4.991, 9.565, 14.729], [8.154, 0.487, 7.077], [1.854, 2.555, 5.991], [8.323, 8.876, 10.727], [3.154, 4.465, 9.248], [3.268, 9.992, 9.932], [5.52, 3.704, 10.487], [9.471, 7.399, 7.149], [1.08, 8.065, 13.736], [7.084, 4.106, 5.992], [7.02, 6.83, 11.587], [-0.019, 1.771, 11.15], [5.482, 0.302, 11.134], [4.841, 7.723, 12.561], [10.009, 3.853, 5.736], [5.543, 4.683, 8.139], [2.99, 0.096, 16.172], [9.648, 6.566, 11.282], [8.324, 7.278, 10.751], [5.492, 4.981, 13.128], [3.55, 9.248, 15.446], [2.164, 1.002, 8.129], [5.477, 7.247, 11.166], [2.068, 5.464, 8.552], [-0.041, 9.315, 13.744], [5.429, 2.38, 12.539], [0.323, 6.963, 14.613], [8.352, 6.4, 7.781], [6.032, 5.204, 6.665], [10.206, 9.215, 8.923], [8.483, 2.892, 24.956], [0.978, 9.752, 24.338], [1.402, 1.139, 22.635], [9.474, 8.189, 22.449], [-0.178, 0.334, 18.609], [1.821, 7.84, 22.767], [2.42, 8.152, 24.786], [9.017, 6.326, 20.946], [8.933, 4.556, 19.134], [-0.373, 6.333, 19.14], [9.062, 8.236, 26.601], [5.045, 3.235, 23.763], [1.008, 1.157, 26.263], [2.189, 1.116, 24.6], [7.268, 1.292, 20.791], [4.157, 5.314, 23.724], [2.572, 4.693, 20.949], [3.237, 2.934, 24.752], [7.795, 0.973, 24.752], [-0.246, 10.078, 22.718], [1.381, 2.887, 20.885], [5.919, 4.308, 25.497], [5.174, 10.052, 23.61], [9.335, 8.342, 19.478], [8.874, 6.586, 24.715], [6.321, 7.299, 26.528], [5.045, 6.172, 25.576], [5.626, 2.72, 17.168], [8.988, 9.727, 24.461], [0.613, 3.108, 24.463], [1.089, 8.204, 26.416], [5.891, 1.725, 24.682], [3.634, 6.405, 21.159], [-0.265, 6.478, 26.176], [0.832, 6.368, 24.478], [9.508, 2.932, 16.683], [5.102, 6.95, 22.561], [1.486, 4.691, 22.735], [1.001, 4.583, 26.486], [3.012, 1.598, 21.288], [9.43, 1.31, 23.238], [3.974, 8.29, 16.697], [7.834, 8.121, 21.185], [4.252, 8.835, 22.032], [7.828, 4.796, 24.717], [6.815, 4.059, 22.988], [0.017, 2.914, 22.47], [0.938, 5.142, 18.131], [0.083, 6.436, 22.518], [2.132, 4.729, 24.777], [-0.38, 2.94, 26.157], [5.154, 1.374, 20.002], [7.491, 8.095, 25.123], [9.004, 0.975, 26.444], [5.219, 3.36, 19.07], [9.35, 4.692, 22.866], [6.598, 6.446, 21.234], [6.488, 9.889, 25.12], [2.64, 8.304, 20.889], [9.024, 4.766, 26.497], [6.738, 0.711, 22.573], [4.505, 7.944, 24.339], [6.531, 6.435, 24.122], [3.924, 1.076, 22.952], [3.05, 6.319, 25.838], [3.416, 10.076, 25.024], [8.954, 2.737, 21.111], [-0.644, 6.968, 17.176], [7.846, 4.623, 21.304], [6.706, 8.55, 22.818], [4.373, 8.171, 19.369], [-0.204, 9.825, 26.05], [2.211, 6.573, 16.316], [4.45, 6.071, 14.302], [3.359, 3.835, 19.299], [0.202, 2.114, 12.705], [2.916, 4.956, 13.732], [0.797, 9.514, 20.849], [7.085, 1.949, 10.39], [7.896, 8.824, 15.282], [6.301, 7.006, 14.693], [4.917, 10.026, 19.103], [1.89, 7.797, 18.854], [6.733, 3.229, 14.735], [2.452, 8.684, 14.394], [2.068, 3.469, 12.926], [0.48, 5.756, 16.261], [8.746, 0.733, 14.761], [6.507, 4.287, 16.542], [2.375, 1.891, 15.842], [6.449, 8.671, 13.872], [3.225, -0.168, 20.117], [4.828, 4.962, 15.846], [0.606, 1.182, 15.415], [3.304, 6.954, 17.942], [7.873, 3.648, 10.497], [1.028, 6.211, 20.705], [1.084, 3.49, 14.634], [9.578, 9.664, 15.433], [6.539, 3.318, 20.551], [9.602, 2.669, 18.715], [7.941, 1.842, 18.769], [5.951, 5.042, 18.297], [7.724, 3.733, 12.389], [3.908, 3.361, 21.839], [6.554, 9.718, 20.096], [9.71, 2.479, 14.795], [8.94, -0.132, 20.932]]}, "run_times": ["melt and quench of 2 cells with the learned potential PET-MAD, 64 runs (180 atoms): 2,871 to 10,060 s each on 4 vCPUs (AMD EPYC, Intel Xeon).", "r²SCAN relaxation, 128 runs (180 atoms): 181 to 1,734 s each on 16 vCPUs (AMD EPYC, Intel Xeon).", "HSE06 single point, 4 runs (180 atoms): 1,315 to 2,470 s each on 16 vCPUs (Intel Xeon)."]}